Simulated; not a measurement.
{"series": "H going under Cu(100)", "what_changes": "the coverage", "about": "These values are gathered from the members' own records, and the series may have further members that aren't given here. A pair of members is compared in the methods that have both. The methods disagree on it if two put it in opposite orders, each by more than any stated margin, and it's otherwise too close to tell if one is within that margin. Signs are counted likewise. A percentage is null where the mean size is within the margin. Agreement between methods doesn't show that they're right.", "quantities": [{"quantity": "the shallow state's energy over that on the face, in eV", "methods_and_checks": ["Plane-wave PAW DFT in VASP 6.6.1, with its usual datasets at 450 eV. rev-vdW-DF2 made the structures, from the proposals of the learned potential PET-MAD. RPBE, BEEF-vdW and r²SCAN+rVV10 are single points on those, with all lengths scaled to each one's own lattice. The face is an ideal one, in a small cell with no other defect, and energies are electronic unless they say otherwise. The shallow zone is the first 2 to 3 Å under the face, and the deep one the next as many. The values are for one atom going under, while any others stay on the face. Our check against measurements, mostly quoted ones, had only lone atoms in pure metals, with no halogen and only two on a lattice site. It added the interstitials' zero-point energies. For the deepest H's energy against the enthalpy of solution in the bulk, in 14 cases (H), rev-vdW-DF2 was off by a mean 0.11 eV (24% of their mean size), and by 21% in the changes between them, which met our mark. The first figure is 42% in RPBE, 52% in BEEF-vdW and 23% in r²SCAN+rVV10. For the face's state against the deepest, beside the enthalpy of segregation, in 15 cases (C, S, Si and H), rev-vdW-DF2 was off by a mean 0.29 eV (23% of their mean size), and by 56% in the changes between them, which missed our mark. The first figure is 25% in RPBE, 25% in BEEF-vdW and 30% in r²SCAN+rVV10. Those on a lattice site were off by 0.70 eV (50%) and 0.75 eV (79%), against measurements that we had marked beforehand as weak. For the barriers against measured ones, most of which are of diffusion in the bulk and were set beside the inner hop's, in 15 cases (C, H, N and O), rev-vdW-DF2 was off by a mean 0.24 eV (18% of their mean size), and by 34% in the changes between them, which missed our mark. The first figure is 17% in RPBE, 19% in BEEF-vdW and 19% in r²SCAN+rVV10."], "members": [{"member": "1.7 on each nm²", "rev-vdW-DF2": 0.7, "RPBE": 0.65, "BEEF-vdW": 0.64, "r²SCAN+rVV10": 0.82}, {"member": "10.2 on each nm²", "note": "The state on the face isn't the lowest that was found. A structure with a further guest on another site lies 0.06 eV lower, in rev-vdW-DF2 on the structures' mesh, and such structures weren't sought for themselves. The shallow state has one of the film's atoms 1.2 Å off its site, so its energy includes that rearrangement. The shallow state isn't the lowest that was found. A structure with a further guest on another site lies 0.39 eV lower, in rev-vdW-DF2 on the structures' mesh, and such structures weren't sought for themselves. The deep state isn't the lowest that was found. A structure with a further guest on another site lies 0.07 eV lower, in rev-vdW-DF2 on the structures' mesh, and such structures weren't sought for themselves. The top before the shallow state has a minimum on its outer side that lies 0.09 eV under that side's state, so the barrier from there is that much higher. The top before the shallow state is mainly a motion of other atoms than the one that goes in, so its prefactors are rough.", "rev-vdW-DF2": 0.3, "BEEF-vdW": 0.2}, {"member": "15.4 on each nm²", "note": "The shallow state has one of the film's atoms 1.3 Å off its site, so its energy includes that rearrangement. The shallow state isn't the lowest that was found. A structure with a further guest on another site lies 0.05 eV lower, in rev-vdW-DF2 on the structures' mesh, and such structures weren't sought for themselves. The deep state isn't the lowest that was found. A structure with a further guest on another site lies 0.03 eV lower, in rev-vdW-DF2 on the structures' mesh, and such structures weren't sought for themselves. The top before the shallow state has a minimum on its outer side that lies 0.07 eV under that side's state, so the barrier from there is that much higher. The top before the shallow state is mainly a motion of other atoms than the one that goes in, so its prefactors are rough.", "rev-vdW-DF2": -0.09, "RPBE": -0.2, "BEEF-vdW": -0.3, "r²SCAN+rVV10": 0.05}]}, {"quantity": "the deep state's energy over that on the face, in eV", "methods_and_checks": ["Plane-wave PAW DFT in VASP 6.6.1, with its usual datasets at 450 eV. rev-vdW-DF2 made the structures, from the proposals of the learned potential PET-MAD. RPBE, BEEF-vdW and r²SCAN+rVV10 are single points on those, with all lengths scaled to each one's own lattice. The face is an ideal one, in a small cell with no other defect, and energies are electronic unless they say otherwise. The shallow zone is the first 2 to 3 Å under the face, and the deep one the next as many. The values are for one atom going under, while any others stay on the face. Our check against measurements, mostly quoted ones, had only lone atoms in pure metals, with no halogen and only two on a lattice site. It added the interstitials' zero-point energies. For the deepest H's energy against the enthalpy of solution in the bulk, in 14 cases (H), rev-vdW-DF2 was off by a mean 0.11 eV (24% of their mean size), and by 21% in the changes between them, which met our mark. The first figure is 42% in RPBE, 52% in BEEF-vdW and 23% in r²SCAN+rVV10. For the face's state against the deepest, beside the enthalpy of segregation, in 15 cases (C, S, Si and H), rev-vdW-DF2 was off by a mean 0.29 eV (23% of their mean size), and by 56% in the changes between them, which missed our mark. The first figure is 25% in RPBE, 25% in BEEF-vdW and 30% in r²SCAN+rVV10. Those on a lattice site were off by 0.70 eV (50%) and 0.75 eV (79%), against measurements that we had marked beforehand as weak. For the barriers against measured ones, most of which are of diffusion in the bulk and were set beside the inner hop's, in 15 cases (C, H, N and O), rev-vdW-DF2 was off by a mean 0.24 eV (18% of their mean size), and by 34% in the changes between them, which missed our mark. The first figure is 17% in RPBE, 19% in BEEF-vdW and 19% in r²SCAN+rVV10."], "members": [{"member": "1.7 on each nm²", "rev-vdW-DF2": 0.54, "RPBE": 0.49, "BEEF-vdW": 0.48, "r²SCAN+rVV10": 0.65}, {"member": "10.2 on each nm²", "note": "The state on the face isn't the lowest that was found. A structure with a further guest on another site lies 0.06 eV lower, in rev-vdW-DF2 on the structures' mesh, and such structures weren't sought for themselves. The shallow state has one of the film's atoms 1.2 Å off its site, so its energy includes that rearrangement. The shallow state isn't the lowest that was found. A structure with a further guest on another site lies 0.39 eV lower, in rev-vdW-DF2 on the structures' mesh, and such structures weren't sought for themselves. The deep state isn't the lowest that was found. A structure with a further guest on another site lies 0.07 eV lower, in rev-vdW-DF2 on the structures' mesh, and such structures weren't sought for themselves. The top before the shallow state has a minimum on its outer side that lies 0.09 eV under that side's state, so the barrier from there is that much higher. The top before the shallow state is mainly a motion of other atoms than the one that goes in, so its prefactors are rough.", "rev-vdW-DF2": 0.55, "RPBE": 0.48, "BEEF-vdW": 0.48, "r²SCAN+rVV10": 0.64}, {"member": "15.4 on each nm²", "note": "The shallow state has one of the film's atoms 1.3 Å off its site, so its energy includes that rearrangement. The shallow state isn't the lowest that was found. A structure with a further guest on another site lies 0.05 eV lower, in rev-vdW-DF2 on the structures' mesh, and such structures weren't sought for themselves. The deep state isn't the lowest that was found. A structure with a further guest on another site lies 0.03 eV lower, in rev-vdW-DF2 on the structures' mesh, and such structures weren't sought for themselves. The top before the shallow state has a minimum on its outer side that lies 0.07 eV under that side's state, so the barrier from there is that much higher. The top before the shallow state is mainly a motion of other atoms than the one that goes in, so its prefactors are rough.", "rev-vdW-DF2": 0.3, "RPBE": 0.27, "BEEF-vdW": 0.27, "r²SCAN+rVV10": 0.35}], "agreement": {"margin": 0.05, "all methods": {"on_each_member's_sign": {"agree": 3, "disagree": 0}, "on_each_pair's_order": {"agree": 2, "disagree": 0, "too_close_to_tell": 1}}, "RPBE against rev-vdW-DF2": {"on_each_member's_sign": {"agree": 3, "disagree": 0}, "on_each_pair's_order": {"agree": 2, "disagree": 0, "too_close_to_tell": 1}, "mean_difference": -0.05, "mean_absolute_difference_as_percent_of_the_mean_size": 10.8, "mean_absolute_difference_in_changes_between_members_as_percent_of_their_mean_size": 16.0}, "BEEF-vdW against rev-vdW-DF2": {"on_each_member's_sign": {"agree": 3, "disagree": 0}, "on_each_pair's_order": {"agree": 2, "disagree": 0, "too_close_to_tell": 1}, "mean_difference": -0.0533, "mean_absolute_difference_as_percent_of_the_mean_size": 11.5, "mean_absolute_difference_in_changes_between_members_as_percent_of_their_mean_size": 16.0}, "r²SCAN+rVV10 against rev-vdW-DF2": {"on_each_member's_sign": {"agree": 3, "disagree": 0}, "on_each_pair's_order": {"agree": 2, "disagree": 0, "too_close_to_tell": 1}, "mean_difference": 0.0833, "mean_absolute_difference_as_percent_of_the_mean_size": 18.0, "mean_absolute_difference_in_changes_between_members_as_percent_of_their_mean_size": 24.0}}}, {"quantity": "the barrier from the face to the shallow state, in eV", "methods_and_checks": ["Plane-wave PAW DFT in VASP 6.6.1, with its usual datasets at 450 eV. rev-vdW-DF2 made the structures, from the proposals of the learned potential PET-MAD. RPBE, BEEF-vdW and r²SCAN+rVV10 are single points on those, with all lengths scaled to each one's own lattice. The face is an ideal one, in a small cell with no other defect, and energies are electronic unless they say otherwise. The shallow zone is the first 2 to 3 Å under the face, and the deep one the next as many. The values are for one atom going under, while any others stay on the face. Our check against measurements, mostly quoted ones, had only lone atoms in pure metals, with no halogen and only two on a lattice site. It added the interstitials' zero-point energies. For the deepest H's energy against the enthalpy of solution in the bulk, in 14 cases (H), rev-vdW-DF2 was off by a mean 0.11 eV (24% of their mean size), and by 21% in the changes between them, which met our mark. The first figure is 42% in RPBE, 52% in BEEF-vdW and 23% in r²SCAN+rVV10. For the face's state against the deepest, beside the enthalpy of segregation, in 15 cases (C, S, Si and H), rev-vdW-DF2 was off by a mean 0.29 eV (23% of their mean size), and by 56% in the changes between them, which missed our mark. The first figure is 25% in RPBE, 25% in BEEF-vdW and 30% in r²SCAN+rVV10. Those on a lattice site were off by 0.70 eV (50%) and 0.75 eV (79%), against measurements that we had marked beforehand as weak. For the barriers against measured ones, most of which are of diffusion in the bulk and were set beside the inner hop's, in 15 cases (C, H, N and O), rev-vdW-DF2 was off by a mean 0.24 eV (18% of their mean size), and by 34% in the changes between them, which missed our mark. The first figure is 17% in RPBE, 19% in BEEF-vdW and 19% in r²SCAN+rVV10."], "members": [{"member": "1.7 on each nm²", "rev-vdW-DF2": 1.0, "RPBE": 0.95, "BEEF-vdW": 0.93, "r²SCAN+rVV10": 1.15}, {"member": "10.2 on each nm²", "note": "The state on the face isn't the lowest that was found. A structure with a further guest on another site lies 0.06 eV lower, in rev-vdW-DF2 on the structures' mesh, and such structures weren't sought for themselves. The shallow state has one of the film's atoms 1.2 Å off its site, so its energy includes that rearrangement. The shallow state isn't the lowest that was found. A structure with a further guest on another site lies 0.39 eV lower, in rev-vdW-DF2 on the structures' mesh, and such structures weren't sought for themselves. The deep state isn't the lowest that was found. A structure with a further guest on another site lies 0.07 eV lower, in rev-vdW-DF2 on the structures' mesh, and such structures weren't sought for themselves. The top before the shallow state has a minimum on its outer side that lies 0.09 eV under that side's state, so the barrier from there is that much higher. The top before the shallow state is mainly a motion of other atoms than the one that goes in, so its prefactors are rough.", "rev-vdW-DF2": 0.3, "BEEF-vdW": 0.2}, {"member": "15.4 on each nm²", "note": "The shallow state has one of the film's atoms 1.3 Å off its site, so its energy includes that rearrangement. The shallow state isn't the lowest that was found. A structure with a further guest on another site lies 0.05 eV lower, in rev-vdW-DF2 on the structures' mesh, and such structures weren't sought for themselves. The deep state isn't the lowest that was found. A structure with a further guest on another site lies 0.03 eV lower, in rev-vdW-DF2 on the structures' mesh, and such structures weren't sought for themselves. The top before the shallow state has a minimum on its outer side that lies 0.07 eV under that side's state, so the barrier from there is that much higher. The top before the shallow state is mainly a motion of other atoms than the one that goes in, so its prefactors are rough.", "rev-vdW-DF2": 0.3, "RPBE": 0.22, "BEEF-vdW": 0.11, "r²SCAN+rVV10": 0.43}]}, {"quantity": "the barrier from the shallow state to the deep state, in eV", "methods_and_checks": ["Plane-wave PAW DFT in VASP 6.6.1, with its usual datasets at 450 eV. rev-vdW-DF2 made the structures, from the proposals of the learned potential PET-MAD. RPBE, BEEF-vdW and r²SCAN+rVV10 are single points on those, with all lengths scaled to each one's own lattice. The face is an ideal one, in a small cell with no other defect, and energies are electronic unless they say otherwise. The shallow zone is the first 2 to 3 Å under the face, and the deep one the next as many. The values are for one atom going under, while any others stay on the face. Our check against measurements, mostly quoted ones, had only lone atoms in pure metals, with no halogen and only two on a lattice site. It added the interstitials' zero-point energies. For the deepest H's energy against the enthalpy of solution in the bulk, in 14 cases (H), rev-vdW-DF2 was off by a mean 0.11 eV (24% of their mean size), and by 21% in the changes between them, which met our mark. The first figure is 42% in RPBE, 52% in BEEF-vdW and 23% in r²SCAN+rVV10. For the face's state against the deepest, beside the enthalpy of segregation, in 15 cases (C, S, Si and H), rev-vdW-DF2 was off by a mean 0.29 eV (23% of their mean size), and by 56% in the changes between them, which missed our mark. The first figure is 25% in RPBE, 25% in BEEF-vdW and 30% in r²SCAN+rVV10. Those on a lattice site were off by 0.70 eV (50%) and 0.75 eV (79%), against measurements that we had marked beforehand as weak. For the barriers against measured ones, most of which are of diffusion in the bulk and were set beside the inner hop's, in 15 cases (C, H, N and O), rev-vdW-DF2 was off by a mean 0.24 eV (18% of their mean size), and by 34% in the changes between them, which missed our mark. The first figure is 17% in RPBE, 19% in BEEF-vdW and 19% in r²SCAN+rVV10."], "members": [{"member": "1.7 on each nm²", "rev-vdW-DF2": 0.23, "RPBE": 0.22, "BEEF-vdW": 0.2, "r²SCAN+rVV10": 0.27}, {"member": "15.4 on each nm²", "note": "The shallow state has one of the film's atoms 1.3 Å off its site, so its energy includes that rearrangement. The shallow state isn't the lowest that was found. A structure with a further guest on another site lies 0.05 eV lower, in rev-vdW-DF2 on the structures' mesh, and such structures weren't sought for themselves. The deep state isn't the lowest that was found. A structure with a further guest on another site lies 0.03 eV lower, in rev-vdW-DF2 on the structures' mesh, and such structures weren't sought for themselves. The top before the shallow state has a minimum on its outer side that lies 0.07 eV under that side's state, so the barrier from there is that much higher. The top before the shallow state is mainly a motion of other atoms than the one that goes in, so its prefactors are rough.", "rev-vdW-DF2": 0.61, "RPBE": 0.68, "BEEF-vdW": 0.69, "r²SCAN+rVV10": 0.59}], "agreement": {"margin": 0.05, "all methods": {"on_each_member's_sign": {"agree": 2, "disagree": 0}, "on_each_pair's_order": {"agree": 1, "disagree": 0}}, "RPBE against rev-vdW-DF2": {"on_each_member's_sign": {"agree": 2, "disagree": 0}, "on_each_pair's_order": {"agree": 1, "disagree": 0}, "mean_difference": 0.03, "mean_absolute_difference_as_percent_of_the_mean_size": 9.5, "mean_absolute_difference_in_changes_between_members_as_percent_of_their_mean_size": 21.1}, "BEEF-vdW against rev-vdW-DF2": {"on_each_member's_sign": {"agree": 2, "disagree": 0}, "on_each_pair's_order": {"agree": 1, "disagree": 0}, "mean_difference": 0.025, "mean_absolute_difference_as_percent_of_the_mean_size": 13.1, "mean_absolute_difference_in_changes_between_members_as_percent_of_their_mean_size": 28.9}, "r²SCAN+rVV10 against rev-vdW-DF2": {"on_each_member's_sign": {"agree": 2, "disagree": 0}, "on_each_pair's_order": {"agree": 1, "disagree": 0}, "mean_difference": 0.01, "mean_absolute_difference_as_percent_of_the_mean_size": 7.1, "mean_absolute_difference_in_changes_between_members_as_percent_of_their_mean_size": 15.8}}}]}